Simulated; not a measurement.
{"formula": "C13H13OP", "space_group": "Pc", "property": "refractive index and optical absorption", "method": {"name": "r²SCAN+rVV10 by independent particles, moved to HSE06's gap, without excitons, local fields, phonons or spin–orbit coupling", "program": "dft", "known_error": "In our tests on three crystals of molecules or rare-gas atoms the refractive index was 6 to 9% too high, partly because their relaxed cells are denser than the measured ones."}, "notes": ["Local fields, which are strong in a molecule or a molecular ion, would lower the index most along its bonds, and can halve the birefringence, though they hardly changed a carbonate's.", "The onsets rest on HSE06's gap, which is too narrow in such crystals, and leave out excitons, which lower a real edge and so take back much of that error, or reverse it. In our two tests, that gap lay 0.3 and 0.4 eV above the measured edge of absorption.", "Coordinates of k are in the reciprocal axes of the conventional cell.", "The remaining notes are on the crystal's structure and ground state.", "In a crystal of molecules, the gap in r²SCAN+rVV10 was typically 35 to 45% narrower than by G₀W₀ in our tests."], "values": {"refractive_index_at_long_wavelengths": 1.79, "electronic_permittivity": 3.2, "refractive_index_at_589_nm": 1.83, "refractive_index_at_589_nm_by_polarisation": {"perpendicular to the ab plane": 1.64, "along b": 1.86, "along a": 1.98}, "birefringence_at_long_wavelengths": 0.301, "birefringence_at_589_nm": 0.34, "abbe_number": 24, "onset_of_direct_absorption_at_1_per_μm_eV": 4.67, "onset_above_band_gap_eV": 0.04, "onset_of_direct_absorption_at_10_per_μm_eV": 4.99, "direct_absorption_at_589_nm_per_μm": 0, "efficiency_of_an_ideal_solar_cell_0.5_μm_thick_by_direct_absorption_percent": 0.0}, "structure": {"cell": {"a": 12.771, "b": 5.603, "c": 7.744, "beta": 108.87}, "sites": [["C", "2a", 0, 0.02, 0], ["C", "2a", 0.0185, 0.4025, 0.8701], ["C", "2a", 0.0638, 0.1846, 0.9437], ["C", "2a", 0.278, 0.2756, 0.6867], ["C", "2a", 0.3302, 0.446, 0.6124], ["C", "2a", 0.335, 0.0709, 0.7664], ["C", "2a", 0.4392, 0.414, 0.6188], ["C", "2a", 0.4441, 0.0386, 0.7725], ["C", "2a", 0.4974, 0.21, 0.7], ["C", "2a", 0.6164, 0.1774, 0.7138], ["C", "2a", 0.8454, 0.2899, 0.9105], ["C", "2a", 0.8908, 0.0709, 0.9834], ["C", "2a", 0.9093, 0.4552, 0.8541], ["H", "2a", 0.035, 0.1497, 0.5565], ["H", "2a", 0.0677, 0.4681, 0.3256], ["H", "2a", 0.1488, 0.1404, 0.9569], ["H", "2a", 0.1934, 0.3046, 0.6833], ["H", "2a", 0.2867, 0.3939, 0.0505], ["H", "2a", 0.2955, 0.0642, 0.3249], ["H", "2a", 0.4793, 0.4516, 0.0609], ["H", "2a", 0.4882, 0.1225, 0.3318], ["H", "2a", 0.6326, 0.2276, 0.5878], ["H", "2a", 0.6435, -0.0069, 0.7493], ["H", "2a", 0.6919, 0.2747, 0.0528], ["H", "2a", 0.8412, 0.0597, 0.5263], ["H", "2a", 0.8737, 0.3739, 0.3004], ["P", "2a", 0.7051, 0.3661, 0.8906], ["O", "2a", 0.6828, 0.3721, 0.3656]], "relaxed_in": "r²SCAN+rVV10", "starting_structure": "a measured one from the Crystallography Open Database"}, "ground_state": {"method": "r²SCAN+rVV10", "program": "dft", "energy_above_hull_meV_per_atom": 141, "magnetic_order": "none"}, "notes_on_the_results": {"notes": ["Every transition is moved up by 0.78 eV, which makes the least direct gap 4.67 eV, as in HSE06. The band gap in HSE06 is 4.64 eV, and without phonons nothing is absorbed between the two.", "The transition across r²SCAN+rVV10's least direct gap, at the zone-boundary point k = (0.5, 0, 0), is weak: its Kane energy 2|p|²/m is 0.05 eV, as a mean over polarisations. The first transition at that point whose mean Kane energy is 1 eV or more lies 0.61 eV higher.", "Some polarisation reaches 1 per μm at 4.67 eV, and at 4.88 eV all of them do, a spread of 0.20 eV. The first polarisation lies at 4° from a and the last at 9° from c, 84° apart.", "Up to 12 eV, the mean ε₂, smoothed by 0.1 eV, has peaks of 0.90 at 5.0 eV, 8.9 at 6.0 eV and 1.2 at 8.4 eV.", "The remaining notes are on the crystal's structure and ground state.", "Its volume ends 8% smaller than in the measured structure from which it began. The calculation leaves out thermal and zero-point expansion."]}, "run_times": {"this_property": ["HSE06 single point with band energies (56 atoms, 12 k-points, bands at 7 k-points): 37 s on 16 vCPUs (AMD EPYC).", "r²SCAN+rVV10 single point with independent-particle optics (56 atoms, 36 k-points, 18-point k-mesh for the optics, 207 bands, k·p interpolation between the k-points): 38 s on 16 vCPUs (AMD EPYC).", "r²SCAN+rVV10 single point with independent-particle optics (56 atoms, 36 k-points, 1 k-point for the optics, 83 empty bands): 38 s on 16 vCPUs (Intel Xeon).", "Together these used 30 vCPU-minutes."]}}